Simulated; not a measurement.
{"formula": "Rb2Zn(SeO3)2", "space_group": "R-3m", "property": "spin–orbit splittings at the band edges", "method": {"name": "r²SCAN with spin–orbit coupling", "program": "dft", "known_error": "In our tests on 11 semiconductors with no atom heavier than tellurium, r²SCAN's split-off energies were typically 5% under the measured ones (in Carrier and Wei, arXiv:cond-mat/0403409), while its gaps are usually too narrow, and its spin splittings have had only one test against measurement (Sakano et al., arXiv:1205.3005)."}, "notes": ["The bands, and so the gap, were made self-consistent with spin–orbit coupling, with no atom moved.", "The crystal has an inversion, which with time reversal keeps every level twofold, so no band's spins are split.", "Coordinates of k are in the reciprocal axes of the conventional cell.", "The remaining notes are on the crystal's structure and ground state.", "The gap in r²SCAN is typically 20 to 30% too narrow, by our tests."], "structure": {"cell": {"a": 5.572, "c": 19.463}, "sites": [["Rb", "6c", 0, 0, 0.1952], ["Zn", "3a", 0, 0, 0], ["Se", "6c", 0, 0, 0.3663], ["O", "18h", 0.16, 0.84, 0.5967]], "relaxed_in": "r²SCAN", "starting_structure": "a calculated one, made by putting other elements into a structure from the Materials Project or the Crystallography Open Database and relaxing it with the learned potential PET-OMat"}, "values": {"r²SCAN_gap_without_the_coupling_eV": 4.81, "r²SCAN_gap_with_the_coupling_eV": 4.8, "valence_top_at": "near k = (0.29, 0.33, 1.08)", "conduction_bottom_at": "Γ", "valence_spin_splitting_meV": 0, "valence_spin_splitting_coefficient_α_eV_Å": 0, "conduction_spin_splitting_meV": 0, "conduction_spin_splitting_coefficient_α_eV_Å": 0}, "ground_state": {"method": "r²SCAN", "program": "dft", "energy_above_hull_meV_per_atom": 0, "magnetic_order": "none"}, "notes_on_the_results": {"notes": ["Without the coupling, neither edge is a threefold level that lies clear of the other bands, so no split-off energy is given."]}, "run_times": {"this_property": ["r²SCAN+SOC single point with band energies (11 atoms, 4×4×4 k-mesh, with a search for the band edges over many further k-points): 12 s on 16 vCPUs (Intel Xeon)."]}}